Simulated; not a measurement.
{"material": "amorphous SiO₂/largely crystalline HfO₂ with an oxide layer of 75% Be and 25% Ce", "family": "dipole layers between amorphous silica and largely crystalline hafnia", "design": {"dopant": "Be", "codopant": "Ce", "share": 25}, "added_cations_1e14_per_cm2": {"Be": 5.44, "Ce": 1.81}, "method": "Learned potentials made this structure. NEP89 quenched the two films, and PET-MAD relaxed them, and then, with every mass set to 25 u, melted the middle of the stack at 5000 K, held it at 3200 K for 4.5 ps, cooled it to 1400 K in 9 ps and then to 100 K, and relaxed it. r²SCAN at 500 eV (PAW, Γ point, dipole correction) then relaxed it for up to 12 steps, towards 0.12 eV/Å. Atoms tagged 0 stayed where the potentials put them, and those tagged 2 moved as one body. The undoped stacks' and crystalline oxides' values were calculated beforehand in the DFT code, with the same PAW files. A threshold shift is the vacuum step of a blank, which is the same stack with a layer of HfO₂, less this stack's.", "check_against_measurements": "This method missed its check: for six elements, differences between mean shifts were 0.32 V off, where 0.25 was allowed and predicting no change gives 0.44. That supports a large change's direction, and not its size. The other quantities are unchecked. No measured shift was compared for Be. No measured shift was compared for Ce.", "limits": "There is no silicon channel, gate metal or fixed charge, and the layer was put at the interface by hand. The potentials have no explicit long-range electrostatics. PET-MAD's energies favour large dipoles more than r²SCAN's do, so it probably exaggerates differences between layers. The slab's free faces can set its gap. The melt's height is fixed by an assumed volume for each oxide, which the added thickness mostly repeats.", "note": "This is one small glass. Its step scatters from glass to glass by 0.6 to 1.2 V, depending on the layer, so only the mean of many is a prediction. A state's shares are as the DFT code divides it among the atoms, and another division would give other shares.", "zero_of_the_shifts": "The blank only adds HfO₂ to HfO₂, which should shift nothing, yet its vacuum step lies 0.26 ± 0.05 V from that of the stack with no layer, for an unknown cause. So the zero of these shifts is unsure by about that much, and those from the blank were mostly more negative than the measured ones. This layer's mean shift is negative from the blank and positive from the stack with no layer, so the calculation doesn't show which way it moves a threshold.", "threshold_shift_of_all_cells_V": {"mean": -0.1, "standard_error": 0.067, "cells": 124, "mean_from_the_stack_with_no_layer": 0.153}, "r2SCAN": {"vacuum_step_hafnia_less_silica_eV": -1.984, "slab_gap_eV": 1.268, "highest_filled_state_shares": {"O": 0.95, "Si": 0.0, "Hf": 0.04, "Be": 0.01, "Ce": 0.0}, "lowest_empty_state_shares": {"O": 0.03, "Si": 0.0, "Hf": 0.0, "Be": 0.0, "Ce": 0.96}, "threshold_shift_V": 0.894, "largest_force_left_eV_per_angstrom": 0.149, "dopants": {"Be": {"effective_coordination_number": 3.36, "oxygen_bond_angstrom": 1.579, "share_of_its_oxygens_on_Si": 0.59, "share_of_its_oxygens_on_Hf": 0.41}, "Ce": {"effective_coordination_number": 2.54, "oxygen_bond_angstrom": 2.057, "share_of_its_oxygens_on_Si": 0.5, "share_of_its_oxygens_on_Hf": 0.5}}, "Si_O_Si_bridges": 39, "oxygens_on_one_Si": 18, "O_O_bonds": 0}, "structure_from_the_learned_potentials": {"cell_angstrom": [10.5, 10.5, 28.0], "elements": "O O O Si O O Si Si O O O O O O Si O O Si Si O O O Si O O Si Si Si Si O O O Si Si O O O O O O O O O Si O Si O O O O O O Si Si Si O Si O Si O Si O O Si O Si Si O O O O O O O Hf Hf O O O Hf O O O Hf O Hf Hf O O O O Hf O Hf O O Hf O Hf O Hf O O Hf O Hf O O O O O O Hf O O O O Hf Hf Hf O O O O O Hf O Hf O O O Hf Hf Hf O O Hf O Hf O O O O O O O O O Be Ce O Be Be O Be Ce Be O O O Be O", "tags": "010101000100110001111001111100000010100001110011001100111000000011110011212111122111122221111111211112222122122221112211222111121211211221221121111111111111111111", "positions_angstrom": [[1.491, 1.993, 8.774], [2.342, 4.067, 10.208], [9.067, 2.102, 5.268], [6.728, 8.986, 10.659], [9.126, 8.83, 7.426], [4.044, 5.931, 12.069], [10.117, 4.784, 8.15], [3.852, 3.66, 6.437], [1.049, 8.034, 7.492], [5.377, 8.636, 9.83], [8.272, 7.332, 5.425], [5.706, 0.946, 7.995], [6.961, 2.229, 9.671], [0.23, 10.19, 8.927], [5.2, 6.271, 7.052], [8.322, 10.027, 5.23], [3.523, 3.583, 7.997], [0.552, 1.055, 9.73], [9.724, 3.452, 10.817], [4.422, 0.465, 13.686], [7.235, 0.076, 14.347], [2.605, 4.09, 5.525], [10.39, 8.672, 8.428], [0.994, 0.62, 11.277], [9.683, 6.522, 12.163], [6.83, 2.875, 11.165], [7.78, 1.283, 13.421], [8.542, 4.133, 17.728], [1.323, 4.971, 5.899], [8.034, 4.657, 5.622], [4.728, 7.453, 6.046], [4.507, 6.543, 8.499], [7.152, 0.854, 8.746], [3.943, 8.838, 6.342], [2.982, 7.668, 10.32], [4.949, 4.838, 6.347], [9.987, 4.639, 9.732], [9.481, 3.463, 7.446], [6.614, 1.457, 5.549], [8.233, 0.871, 7.527], [0.058, 4.29, 5.16], [7.445, 10.137, 9.742], [4.893, 4.464, 14.129], [4.064, 7.94, 9.16], [1.112, 4.947, 7.527], [1.286, 8.006, 5.88], [9.737, 1.99, 10.056], [3.709, 1.749, 10.072], [4.82, 10.1, 5.915], [6.773, 6.34, 7.313], [8.231, 3.662, 11.442], [10.172, 7.782, 9.758], [9.26, 3.594, 5.829], [5.319, 1.043, 6.405], [2.801, 2.886, 9.258], [1.856, 7.258, 12.749], [4.363, 4.412, 12.648], [9.29, 6.03, 7.51], [9.034, 8.709, 5.801], [0.013, 8.662, 5.152], [8.076, 6.075, 6.429], [2.578, 8.879, 5.491], [1.52, 6.485, 5.402], [8.101, 0.973, 5.904], [6.291, 9.522, 12.102], [3.235, 7.352, 11.936], [9.424, 7.768, 11.206], [9.956, 9.051, 12.134], [3.565, 8.89, 7.921], [4.25, 2.17, 6.009], [2.964, 3.48, 12.664], [6.777, 1.548, 12.141], [6.963, 5.397, 22.142], [9.813, 3.146, 17.854], [4.251, 5.634, 22.242], [4.535, 9.457, 18.251], [0.207, 7.994, 18.226], [4.028, 1.208, 17.929], [8.792, 5.748, 17.628], [4.367, 1.731, 22.281], [8.275, 0.282, 22.284], [0.722, 9.945, 14.874], [4.941, 3.629, 18.872], [9.823, 1.25, 18.375], [10.055, 3.386, 14.689], [7.032, 7.324, 21.455], [1.469, 3.59, 20.673], [5.329, 7.347, 22.675], [0.049, 3.514, 22.261], [7.846, 3.926, 16.283], [9.337, 1.048, 12.943], [0.562, 8.169, 13.939], [8.123, 5.295, 14.204], [3.218, 2.909, 17.147], [8.455, 1.258, 19.854], [9.447, 10.304, 17.028], [9.625, 9.104, 22.077], [2.916, 9.132, 17.094], [3.861, 5.463, 18.689], [4.522, 7.368, 18.042], [7.597, 6.482, 15.802], [8.091, 8.082, 22.848], [8.378, 6.207, 20.311], [9.241, 5.134, 21.836], [5.758, 1.981, 20.848], [5.88, 2.017, 18.121], [2.781, 2.141, 21.2], [4.961, 5.421, 20.427], [2.353, 6.501, 19.273], [2.397, 5.047, 21.679], [3.046, 0.023, 22.441], [8.55, 9.038, 20.367], [6.453, 3.903, 20.694], [5.296, 3.012, 16.312], [3.437, 9.653, 20.065], [4.258, 7.731, 14.694], [10.324, 6.794, 22.321], [4.24, 8.961, 21.911], [3.38, 7.2, 16.25], [5.425, 9.157, 13.985], [4.698, 3.681, 22.756], [5.559, 0.042, 22.402], [8.086, 3.321, 21.74], [1.948, 2.244, 15.866], [1.479, 7.563, 15.721], [8.971, 7.482, 18.76], [2.348, 3.742, 18.796], [9.452, 1.826, 21.618], [7.761, 8.12, 17.373], [0.273, 0.376, 22.229], [7.582, 2.601, 14.339], [7.457, 9.872, 16.261], [6.895, 0.141, 20.776], [0.919, 9.327, 16.891], [5.866, 5.809, 16.201], [2.944, 7.374, 22.137], [1.754, 0.245, 20.708], [9.508, 7.256, 14.668], [1.361, 6.852, 20.93], [5.866, 8.795, 20.508], [0.395, 1.884, 20.158], [0.132, 5.17, 20.316], [0.903, 8.82, 21.044], [6.225, 0.124, 18.832], [3.471, 5.049, 16.686], [7.329, 1.447, 16.804], [1.065, 0.175, 18.563], [7.477, 3.71, 18.928], [5.102, 4.58, 15.631], [4.168, 0.574, 11.738], [7.83, 7.835, 10.85], [8.51, 3.865, 14.715], [6.93, 2.652, 15.796], [5.485, 3.707, 11.582], [1.889, 3.832, 11.596], [0.879, 2.178, 14.03], [10.183, 0.082, 12.028], [7.007, 8.189, 14.902], [5.491, 9.726, 16.411], [0.402, 3.488, 11.946], [9.097, 6.239, 13.535], [3.979, 8.739, 12.394]]}, "structure_after_r2SCAN": {"cell_angstrom": [10.5, 10.5, 28.0], "elements": "O O O Si O O Si Si O O O O O O Si O O Si Si O O O Si O O Si Si Si Si O O O Si Si O O O O O O O O O Si O Si O O O O O O Si Si Si O Si O Si O Si O O Si O Si Si O O O O O O O Hf Hf O O O Hf O O O Hf O Hf Hf O O O O Hf O Hf O O Hf O Hf O Hf O O Hf O Hf O O O O O O Hf O O O O Hf Hf Hf O O O O O Hf O Hf O O O Hf Hf Hf O O Hf O Hf O O O O O O O O O Be Ce O Be Be O Be Ce Be O O O Be O", "tags": "010101000100110001111001111100000010100001110011001100111000000011110011212111122111122221111111211112222122122221112211222111121211211221221121111111111111111111", "positions_angstrom": [[1.491, 1.993, 8.774], [2.338, 4.099, 10.186], [9.067, 2.102, 5.268], [6.701, 8.949, 10.625], [9.126, 8.83, 7.426], [4.138, 6.0, 11.96], [10.117, 4.784, 8.15], [3.852, 3.66, 6.437], [1.049, 8.034, 7.492], [5.33, 8.655, 9.818], [8.272, 7.332, 5.425], [5.706, 0.946, 7.995], [6.983, 2.265, 9.609], [0.23, 10.175, 8.96], [5.2, 6.271, 7.052], [8.322, 10.027, 5.23], [3.523, 3.583, 7.997], [0.563, 1.057, 9.726], [9.728, 3.444, 10.788], [4.448, 0.48, 13.55], [7.379, -0.028, 14.18], [2.605, 4.09, 5.525], [10.39, 8.672, 8.428], [1.026, 0.633, 11.271], [9.687, 6.576, 12.14], [6.829, 2.877, 11.109], [7.783, 1.231, 13.263], [8.7, 4.104, 17.418], [1.323, 4.971, 5.899], [8.034, 4.657, 5.622], [4.728, 7.453, 6.046], [4.507, 6.543, 8.499], [7.152, 0.854, 8.746], [3.943, 8.838, 6.342], [2.931, 7.694, 10.272], [4.949, 4.838, 6.347], [9.971, 4.651, 9.731], [9.481, 3.463, 7.446], [6.614, 1.457, 5.549], [8.233, 0.871, 7.527], [0.058, 4.29, 5.16], [7.407, 10.141, 9.759], [5.054, 4.623, 14.045], [4.04, 7.93, 9.136], [1.112, 4.947, 7.527], [1.286, 8.006, 5.88], [9.745, 1.983, 10.037], [3.708, 1.798, 10.097], [4.82, 10.1, 5.915], [6.773, 6.34, 7.313], [8.241, 3.631, 11.429], [10.163, 7.722, 9.705], [9.26, 3.594, 5.829], [5.319, 1.043, 6.405], [2.794, 2.906, 9.256], [1.824, 7.132, 12.634], [4.434, 4.497, 12.597], [9.29, 6.03, 7.51], [9.034, 8.709, 5.801], [0.013, 8.662, 5.152], [8.076, 6.075, 6.429], [2.578, 8.879, 5.491], [1.52, 6.485, 5.402], [8.101, 0.973, 5.904], [6.243, 9.434, 12.075], [3.21, 7.338, 11.866], [9.376, 7.755, 11.109], [9.89, 9.065, 11.988], [3.565, 8.89, 7.921], [4.25, 2.17, 6.009], [2.992, 3.652, 12.679], [6.756, 1.474, 11.992], [7.216, 5.331, 21.822], [9.991, 3.152, 17.5], [4.504, 5.568, 21.922], [4.607, 9.464, 17.908], [0.379, 7.97, 17.943], [4.119, 1.14, 17.69], [8.937, 5.719, 17.31], [4.62, 1.666, 21.962], [8.528, 0.217, 21.964], [0.71, 9.9, 14.532], [5.129, 3.562, 18.619], [10.047, 1.275, 18.08], [10.015, 3.386, 14.478], [7.285, 7.259, 21.136], [1.722, 3.524, 20.353], [5.582, 7.281, 22.355], [0.302, 3.449, 21.942], [7.887, 3.893, 16.04], [9.348, 1.076, 12.797], [0.448, 8.076, 13.709], [8.016, 5.288, 14.018], [3.241, 2.81, 16.86], [8.676, 1.207, 19.536], [9.538, 10.318, 16.783], [9.878, 9.039, 21.758], [2.951, 9.112, 16.783], [4.36, 5.473, 18.254], [4.653, 7.462, 17.702], [7.533, 6.397, 15.688], [8.344, 8.017, 22.529], [8.631, 6.141, 19.991], [9.494, 5.068, 21.516], [6.011, 1.915, 20.529], [5.957, 1.939, 17.85], [3.034, 2.075, 20.88], [5.214, 5.355, 20.108], [2.717, 6.332, 18.954], [2.65, 4.981, 21.359], [3.298, -0.042, 22.122], [8.803, 8.972, 20.047], [6.706, 3.837, 20.374], [5.329, 2.933, 16.062], [3.653, 9.583, 19.759], [4.228, 7.569, 14.62], [10.577, 6.728, 22.002], [4.493, 8.895, 21.592], [3.203, 7.132, 16.099], [5.357, 9.08, 13.978], [4.951, 3.616, 22.437], [5.812, -0.024, 22.082], [8.339, 3.255, 21.42], [1.863, 2.065, 15.711], [1.384, 7.551, 15.481], [9.148, 7.441, 18.455], [2.46, 3.542, 18.476], [9.705, 1.76, 21.299], [7.833, 8.086, 17.16], [0.526, 0.311, 21.909], [7.539, 2.587, 14.101], [7.514, 9.876, 16.108], [7.148, 0.075, 20.456], [0.962, 9.349, 16.578], [5.905, 5.595, 16.5], [3.197, 7.309, 21.818], [2.007, 0.179, 20.388], [9.413, 7.241, 14.601], [1.614, 6.786, 20.61], [6.118, 8.73, 20.189], [0.62, 1.833, 19.844], [0.379, 5.113, 19.996], [1.156, 8.755, 20.725], [6.421, 0.017, 18.459], [3.513, 4.934, 16.376], [7.397, 1.437, 16.512], [1.236, 0.133, 18.248], [7.697, 3.684, 18.648], [5.078, 4.563, 15.565], [4.25, 0.451, 11.612], [7.787, 7.778, 10.754], [8.474, 3.852, 14.471], [6.926, 2.644, 15.557], [5.518, 3.737, 11.537], [1.923, 3.934, 11.591], [0.839, 2.156, 13.844], [10.206, 0.071, 11.968], [6.908, 8.054, 14.766], [5.509, 9.797, 16.05], [0.43, 3.507, 11.892], [8.991, 6.269, 13.453], [3.873, 8.744, 12.384]]}, "run_times": ["melt and quench of 2 cells with the learned potential PET-MAD, 64 runs (162 atoms): 1,854 to 4,591 s each on 4 vCPUs (AMD EPYC, Intel Xeon).", "r²SCAN relaxation, 128 runs (162 atoms): 320 to 6,192 s each on 16 vCPUs (AMD EPYC, Intel Xeon).", "HSE06 single point, 4 runs (162 atoms): 455 to 1,738 s each on 16 vCPUs (AMD EPYC, Intel Xeon)."]}